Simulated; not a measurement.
{"formula": "CdMnI4", "space_group": "C2/m", "property": "orbital make-up of the electronic states", "method": {"name": "r²SCAN+U+rVV10 (U = 1.7 eV on Mn), with Löwdin's projections of the states", "program": "our DFT code", "known_error": "In our tests on eleven compounds of Cr to Ni, VASP's U, which acts on other orbitals than our DFT code's, gave the d states 1 to 9 points more of the valence edge, in one made the lowest empty state another band's, and moved the d states' centre up by up to 0.4 eV and the anion's p down by up to 0.6 in the five where those were compared, while another choice of orbitals often changes a share by 10 to 60% of itself."}, "notes": ["Our DFT code projects the states on free atoms' orbitals, made orthogonal by Löwdin's method, and our own script averages over energy, so counts and shares are approximate.", "A shell's centre is the mean energy of the middle 80% of its filled states, over all its element's atoms, and its marks are the means around their 10% and 90% points. Its count includes its share of the bonds, so a formally empty shell has one too.", "In our tests against measurement (in arXiv:1505.05245 and arXiv:2007.11150), r²SCAN put the d states of Zn and Cd 1.6 to 3.2 eV too high.", "Energies are from the valence-band top, and states are counted down to −12 eV, or −17 for Cd 4d and I 5p. A shell may have gaps between its marks, so its centre is a mean and needn't be a level. Weight in a distant band can pull a mark far out, and the centre too.", "The U lowers the filled states of the shell that it acts on and raises the empty ones, so these figures depend on its size.", "The shares of the highest filled and the lowest empty state are means over any states that are degenerate with them. Those within 0.3 eV can differ, since a flatter band nearby can outweigh that state.", "These states are calculated without spin–orbit coupling, which would split I 5p.", "The remaining notes are on the crystal's structure and ground state.", "In our tests on five chlorides and bromides, the gap in r²SCAN with a U was up to 1.5 eV too narrow.", "With spin–orbit coupling a gap in r²SCAN+U+rVV10 is usually too narrow, so it needn't be nearer the real one than the gap without.", "r²SCAN+U+rVV10 can choose the wrong magnetic order, or give one to a crystal that really has none."], "caution": "Some of these results are doubtful; see the notes after them.", "structure": {"cell": {"a": 15.557, "b": 4.194, "c": 7.28, "beta": 117.92}, "sites": [["Cd", "2a", 0, 0, 0], ["Mn", "2d", 0, 0.5, 0.5], ["I", "4i", 0.1225, 0, 0.7827], ["I", "4i", 0.3761, 0, 0.7031]], "relaxed_in": "r²SCAN+U+rVV10 (U = 1.7 eV on Mn)", "starting_structure": "a calculated one, made by putting other elements into a structure from the Materials Project or the Crystallography Open Database and relaxing it with the learned potential PET-OMat"}, "values": {"filled_shells": {"Cd 4d": {"electrons_per_atom": 10.0, "centre_eV": -7.98, "lower_mark_eV": -8.1, "upper_mark_eV": -7.9}, "Mn 3d": {"electrons_per_atom": 5.3, "centre_eV": -3.84, "lower_mark_eV": -4.3, "upper_mark_eV": -1.9}, "I 5p": {"electrons_per_atom": 5.5, "centre_eV": -1.81, "lower_mark_eV": -3.7, "upper_mark_eV": -0.5}}, "shares_within_0.3_eV_of_the_valence_band_top_percent": {"I 5p": 89, "Mn 3d": 10, "the rest": 1}, "shares_within_0.3_eV_of_the_conduction_band_bottom_percent": {"I 5p": 26, "Mn 3d": 12, "the rest": 62}, "shares_of_the_highest_filled_state_percent": {"I 5p": 90, "Mn 3d": 9}, "shares_of_the_lowest_empty_state_percent": {"I 5p": 25, "Mn 3d": 10, "the rest": 64}}, "ground_state": {"method": "r²SCAN+U+rVV10", "program": "our DFT code", "energy_above_hull_meV_per_atom": 3, "magnetic_order": "antiferromagnetic"}, "notes_on_the_results": {"notes": ["The rest of the states lies in shells that aren't named, such as most elements' outer s, or in no orbital, as between the atoms. At the conduction-band bottom it is so large that the named shells are a poor description. Most metals' empty p shells aren't projected on, so their neighbours' counts and shares take in part of that weight."]}, "run_times": {"this_property": ["Our DFT code, r²SCAN+U+rVV10 single point with density of states (12 atoms, 6×6×6 k-mesh, 14×14×14 k-mesh for the density of states, spin-polarised): 5.5 min on 16 vCPUs (Intel Xeon)."]}}